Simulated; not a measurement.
{"formula": "SrCaMgBr6", "space_group": "P-31c", "property": "effective masses", "method": {"name": "r²SCAN+rVV10 without spin–orbit coupling or phonons, as the bare bands' conductivity masses, averaged over each edge's carriers at 300 K", "program": "The DFT code and BoltzTraP2 26.3.1", "known_error": "In our tests against HSE06 with spin–orbit coupling, r²SCAN's mean masses were 8% off for the electrons of 12 semiconductors and 13% off for the holes of nine, which were mostly too light."}, "notes": ["A carrier's mass is the harmonic mean over directions.", "The distance to the next band is the least at one k-point, among the states within 0.1 eV of the edge.", "The remaining notes are on the crystal's structure and ground state.", "The gap of a halide in r²SCAN+rVV10 is typically 25 to 35% too narrow, by our tests."], "values": {"electron_mass_mₑ": 0.35, "electron_masses_by_direction_mₑ": {"in the ab plane": 0.33, "along c": 0.37}, "electron_density_of_states_mass_mₑ": 0.34, "effective_density_of_conduction_states_at_300_K_per_cm3": 4.9e+18, "conduction_bottom_at": "Γ", "distance_to_the_next_conduction_band_eV": 0.55, "hole_mass_mₑ": 2.5, "hole_masses_by_direction_mₑ": {"in the ab plane": 14, "along c": 0.93}, "hole_density_of_states_mass_mₑ": 4.8, "effective_density_of_valence_states_at_300_K_per_cm3": 2.7e+20, "valence_top_at": "Γ", "distance_to_the_next_valence_band_eV": 0.03}, "structure": {"cell": {"a": 7.107, "c": 13.015}, "sites": [["Sr", "2b", 0, 0, 0], ["Ca", "2c", "1/3", "2/3", 0.25], ["Mg", "2d", "2/3", "1/3", 0.25], ["Br", "12i", 0.0209, 0.3662, 0.6303]], "relaxed_in": "r²SCAN+rVV10", "starting_structure": "a calculated one from the Alexandria database"}, "ground_state": {"method": "r²SCAN+rVV10", "program": "dft", "energy_above_hull_meV_per_atom": 31, "magnetic_order": "none"}, "run_times": {"this_property": ["r²SCAN+rVV10 single point with band energies, 5 runs (18 atoms, 32 k-points): from 13 s (bands at 144 k-points) to 49 s (bands at 320 k-points) on 16 vCPUs (Intel Xeon), summing to 2.0 min.", "BoltzTraP2, band interpolation and Boltzmann transport (18 atoms, 12 bands, 270 irreducible k-points): 7 s on 4 vCPUs (Intel Xeon).", "Together these used 33 vCPU-minutes."]}}